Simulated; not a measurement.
{"formula": "YNbO2(TeO3)2", "space_group": "Cmce", "property": "Bader charges", "method": {"name": "r²SCAN, with Bader's analysis of the density", "program": "our DFT code", "known_error": "In our tests on over 100 crystals, our DFT code's and VASP's mean charges of an element differed by 0.01 e in the median, and by about 0.3 e at most, in perchlorates, where our DFT code's match a calculation with all the electrons."}, "notes": ["Sites are numbered by element in the order of the structure's list, and are given only where an element's atoms differ by 0.05 e or more.", "A Bader charge is not an oxidation state: in a salt it's usually smaller, and in an alloy it also counts how the atoms share the space.", "Our own script averages the atoms' charges, and gives any maximum of the density on a bond between two like atoms of a non-metal or metalloid to those atoms.", "The values leave out spin–orbit coupling.", "The remaining notes are on the crystal's structure and ground state.", "The gap in r²SCAN is typically 20 to 30% too narrow, by our tests."], "values": {"mean_charges_e": {"Y": 2.33, "Nb": 2.88, "Te": 2.41, "O": -1.25}, "charges_of_unlike_sites_e": {"O1": -1.15, "O2": -1.31, "O3": -1.21, "O4": -1.29, "O5": -1.24, "O6": -1.3}, "mean_basin_volumes_Å3": {"Y": 12.1, "Nb": 9.2, "Te": 17.5, "O": 13.9}}, "structure": {"cell": {"a": 7.616, "b": 8.015, "c": 21.968}, "sites": [["Y", "8d", 0.2476, 0, 0], ["Nb", "8e", 0.25, 0.0043, 0.25], ["Te", "8f", 0, 0.1781, 0.1307], ["Te", "8f", 0, 0.1922, 0.3936], ["O", "8e", 0.25, 0.2793, 0.25], ["O", "8f", 0, 0.0153, 0.5645], ["O", "8f", 0, 0.0289, 0.2703], ["O", "8f", 0, 0.0707, 0.0555], ["O", "16g", 0.1858, 0.0403, 0.1605], ["O", "16g", 0.1902, 0.2424, 0.9432]], "relaxed_in": "r²SCAN", "starting_structure": "a calculated one from the Materials Project"}, "ground_state": {"method": "r²SCAN", "program": "our DFT code", "energy_above_hull_meV_per_atom": 0, "magnetic_order": "none"}, "run_times": {"this_property": ["Our DFT code, r²SCAN single point with Bader charges (48 atoms, 64 k-points): 28 s on 16 vCPUs (AMD EPYC)."]}}